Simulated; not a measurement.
{"formula": "Ca3Ag8Al", "space_group": "R3m", "property": "electric field gradients and quadrupole couplings", "method": {"name": "r²SCAN", "program": "dft", "known_error": "In our tests on 74 crystals, 83 quadrupole couplings of various elements lay typically 10% from the measured ones, and within 25% four times in five, though small ones can be far off."}, "notes": ["The gradients are for atoms at rest. Vzz is the tensor's principal value of largest size. A coupling is the size of eQVzz/h, for the isotope's tabulated quadrupole moment Q (Stone, IAEA, INDC(NDS)-0833, 2021). A site's number counts its element's sites in the structure's order."], "caution": "Some of these results are doubtful; see the notes after them.", "values": {"sites": {"Ca1": {"Vzz_1e21_V_per_m2": 0.29, "asymmetry": 0.0, "isotope": "43Ca", "quadrupole_coupling_size_MHz": 0.285, "highest_NQR_line_MHz": 0.061}, "Ca2": {"Vzz_1e21_V_per_m2": -0.66, "asymmetry": 0.0, "isotope": "43Ca", "quadrupole_coupling_size_MHz": 0.654, "highest_NQR_line_MHz": 0.14}, "Ca3": {"Vzz_1e21_V_per_m2": 0.07, "asymmetry": 0.0, "isotope": "43Ca", "quadrupole_coupling_size_MHz": 0.07, "highest_NQR_line_MHz": 0.015}, "Ag1": {"Vzz_1e21_V_per_m2": -6.93, "asymmetry": 0.0}, "Ag2": {"Vzz_1e21_V_per_m2": -11.2, "asymmetry": 0.0}, "Ag3": {"Vzz_1e21_V_per_m2": -8.26, "asymmetry": 0.84}, "Ag4": {"Vzz_1e21_V_per_m2": -9.22, "asymmetry": 0.07}, "Al": {"Vzz_1e21_V_per_m2": 0.1, "asymmetry": 0.0, "Vzz_axis": "along c (towards a neighbouring Ca)", "isotope": "27Al", "quadrupole_coupling_size_MHz": 0.368, "highest_NQR_line_MHz": 0.11}}}, "structure": {"cell": {"a": 5.602, "c": 27.732}, "sites": [["Ca", "3a", 0, 0, 0], ["Ca", "3a", 0, 0, 0.1296], ["Ca", "3a", 0, 0, 0.5178], ["Ag", "3a", 0, 0, 0.3186], ["Ag", "3a", 0, 0, 0.8191], ["Ag", "9b", 0.1671, 0.8329, 0.4013], ["Ag", "9b", 0.1675, 0.8325, 0.903], ["Al", "3a", 0, 0, 0.6395]], "relaxed_in": "r²SCAN", "starting_structure": "a calculated one from the Alexandria database"}, "ground_state": {"method": "r²SCAN", "program": "dft", "energy_above_hull_meV_per_atom": 77, "magnetic_order": "none"}, "notes_on_the_results": {"notes": ["At Al, a coarser mesh of k-points changes the gradient by 21%.", "By Löwdin's projections, Al's p orbital along the axis of Vzz holds 0.90 electrons, and the two across it 0.92 each on average. These counts move charge from anions to cations, so they compare only between sites with like neighbours, and to about 0.03 electron. In our tests an imbalance of under 0.2 electron followed the gradient poorly.", "At Ca1, Ca2, Ca3, Ag1, Ag2, Ag3 and Ag4, a coarser mesh of k-points may change the gradient by up to a quarter, or by 0.04 × 10²¹ V/m² where it is small.", "Where the asymmetry is near 1, Vzz's sign and axis say little."]}, "run_times": {"this_property": ["r²SCAN single point with electric field gradients (12 atoms, 864 k-points): 12 s on 16 vCPUs (AMD EPYC).", "r²SCAN single point with electric field gradients (12 atoms, 392 k-points): 52 s on 4 vCPUs (Intel Xeon).", "r²SCAN single point (12 atoms, 392 k-points): 78 s on 4 vCPUs (Intel Xeon).", "Together these used 12 vCPU-minutes."]}}